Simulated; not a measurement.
{"formula": "K2Zn2Si8O19", "space_group": "C2", "property": "surface energy and band edges", "of": {"face": "(1 0 0)", "termination": "O, with ZnSiO at 0.53 Å beneath it as cut"}, "method": {"name": "r²SCAN on a slab, with HSE06 for the band edges that are marked so", "program": "dft", "known_error": "In our tests on ten faces, ionisation energies were on average 0.4 eV off in HSE06 and 0.8 in r²SCAN, and up to 1.1 and 1.7 too low (MgO), and seven faces' affinities 0.3 and 0.4 eV off on average, and up to 0.9 and 1.2; the surface energy is untested."}, "notes": ["The cut parts groups that share a corner in the crystal, and leaves the bridging O on only one of them. Such a face may bond again in a way that wasn't found, and lie much lower.", "The band edges are the crystal's own, and leave out the face's states in the gap.", "The cut parts a slightly buckled plane of atoms, and a face that ends in the whole plane can have very different values.", "The cut breaks 9.5 K–O (2.81 to 3.50 Å), 3.2 Si–O (1.63 Å) and 3.2 Zn–O (2.01 Å) bonds per nm², for the two new faces together.", "The slab is bare and stoichiometric. A learned potential (PET-OMat) chose its cut and starting positions, from which r²SCAN relaxed it, with its middle held. A reconstruction may have been missed.", "The remaining notes are on the crystal's structure and ground state.", "The gap in r²SCAN is typically 20 to 30% too narrow, by our tests."], "caution": "Some of these results are doubtful; see the notes after them.", "values": {"surface_energy_J_per_m2": 1.24, "ionisation_energy_eV": 6.68, "electron_affinity_eV": 1.76, "ionisation_energy_hse06_eV": 7.59, "electron_affinity_hse06_eV": 1.39, "gap_at_face_eV": 3.71, "filled_surface_states_above_valence_top_eV": 0.43, "empty_surface_states_below_conduction_bottom_eV": 0.78, "tensile_surface_stress_averaged_over_directions_N_per_m": 0.7, "outer_atoms_move_out_from_slab_middle_A": {"O": -0.34}}, "structure": {"cell": {"a": 13.776, "b": 5.075, "c": 12.457, "beta": 107.15}, "sites": [["K", "4c", 0.123, 0, 0.1475], ["Zn", "4c", 0.1997, 0.037, 0.9115], ["Si", "4c", 0.0029, 0.6689, 0.6667], ["Si", "4c", 0.073, 0.5286, 0.9246], ["Si", "4c", 0.1255, 0.18, 0.4263], ["Si", "4c", 0.2051, 0.9453, 0.6601], ["O", "2a", 0, 0.6294, 0], ["O", "4c", 0.0138, 0.6412, 0.7988], ["O", "4c", 0.0345, 0.3933, 0.3963], ["O", "4c", 0.0822, 0.8937, 0.3789], ["O", "4c", 0.0824, 0.2159, 0.9288], ["O", "4c", 0.1075, 0.7524, 0.6447], ["O", "4c", 0.1771, 0.1647, 0.5601], ["O", "4c", 0.1821, 0.6781, 0.9661], ["O", "4c", 0.2061, 0.2558, 0.3603], ["O", "4c", 0.244, 0.072, 0.7816]], "relaxed_in": "r²SCAN", "starting_structure": "a calculated one from the Materials Project", "slab": {"atoms": 93, "thickness_A": 19.7, "surface_cell": {"a": 5.08, "b": 12.46, "gamma": 90.0}}}, "ground_state": {"method": "r²SCAN", "program": "dft", "energy_above_hull_meV_per_atom": 0, "magnetic_order": "none"}, "notes_on_the_results": {"notes": ["Relaxing moves K atoms by up to 1.7 Å, so the values are of a face that has rearranged, and may no longer end as it was cut.", "The face's states suggest that broken Si–O bonds are left dangling, and a face that rebonds can have a far lower energy and other band edges.", "The gap at the face isn't converged with thickness: a thinner slab's is at most 3.20 eV.", "The surface stress isn't converged with thickness: a thinner slab gives 0.3 N/m."]}, "run_times": {"this_property": ["The learned potential PET-OMat, first guess at the structure, which DFT may not use (31 atoms): 19 s on 4 vCPUs (AMD EPYC).", "The learned potential PET-OMat, screening and relaxations of candidate slabs, 4 runs: from 4.0 min (at most 128 atoms, 1 face) to 25 min (at most 128 atoms, 15 faces) on 16 vCPUs (AMD EPYC), summing to 43 min.", "r²SCAN relaxation in a fixed cell, 6 runs (cell with vacuum): from 40 s (62 atoms, 8 k-points, 8 steps) to 2.2 min (124 atoms, 6 k-points, 12 steps) on 16 vCPUs, summing to 7.5 min.", "r²SCAN single point, 13 runs: from 14 s (62 atoms, 4 k-points, cell with vacuum) to 8.7 min (124 atoms, 48 k-points, cell with vacuum) on 16 vCPUs, summing to 25 min.", "r²SCAN single point, 4 runs: from 27 s to 30 s (both of those: 31 atoms, 32 k-points) on 4 vCPUs (AMD EPYC), summing to 1.9 min.", "r²SCAN single point with band energies, 3 runs (cell with vacuum): from 91 s to 2.5 min (both of those: 93 atoms, 8 k-points, bands at 18 k-points) on 16 vCPUs, summing to 6.0 min.", "r²SCAN single point with band energies, 2 runs (31 atoms, bands at 1 k-point): 15 s (16 k-points) and 20 s (25 k-points) on 4 vCPUs (AMD EPYC).", "HSE06 single point with band energies (31 atoms, 16 k-points, bands at 1 k-point): 25 s on 16 vCPUs (AMD EPYC).", "HSE06 single point, 3 runs (62 atoms, cell with vacuum): from 56 s (3 k-points) to 64 s (4 k-points) on 16 vCPUs (AMD EPYC), summing to 3.0 min.", "Together these used 23 vCPU-hours.", "These runs were for 4 cuts of its faces together."]}}